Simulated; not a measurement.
{"formula": "Pd16S7", "space_group": "I-43m", "property": "phonon-limited electrical resistivity", "method": {"name": "Harmonic phonons and their coupling to the electrons by linear response in r²SCAN, without spin–orbit coupling, and then the Boltzmann equation, whose result our own script scales to the converged plasma energy", "program": "dft", "known_error": "In our tests it gave 0.35 to 1.6 times the measured resistivities of 37 compounds, and typically 0.85 times."}, "notes": ["The mesh of phonons stands for a supercell 16 Å wide. The electrons' smearing of 0.4 eV, with which the phonons were calculated, can hide a weak charge-density wave. For the sums over the Fermi surface, the phonons and their coupling were interpolated onto a much denser mesh.", "In our tests on 20 superconductors, λ in r²SCAN was typically 1.5 times the value inferred from experiment."], "caution": "Some of these results are doubtful; see the notes after them.", "values": {"resistivity_300K_microohm_cm": 190, "resistivity_rise_300K_percent_per_K": 0.36, "resistivity_77K_microohm_cm": 36, "resistivity_of_8nm_wire_along_best_of_three_axes_300K_microohm_cm": 240, "current_weighted_mean_free_path_300K_nm": 2.0, "drude_lifetime_300K_fs": 7.0, "electronic_thermal_conductivity_by_wiedemann_franz_300K_W_per_m_K": 3.8, "plasma_energy_eV": 1.9, "root_mean_square_fermi_speed_1e6_m_per_s": 0.18, "states_of_both_spins_at_fermi_level_per_eV_per_atom": 0.66, "electron_phonon_coupling_lambda": 0.58, "transport_electron_phonon_coupling": 0.56, "phonon_energy_below_which_half_of_the_transport_coupling_lies_meV": 11, "phonon_energy_below_which_half_of_the_resistivity_at_77K_lies_meV": 9.5}, "structure": {"cell": {"a": 8.986}, "sites": [["Pd", "8c", 0.1159, 0.1159, 0.1159], ["Pd", "24g", 0.1692, 0.1692, 0.4175], ["S", "6b", 0, 0.5, 0.5], ["S", "8c", 0.3438, 0.3438, 0.3438]], "relaxed_in": "r²SCAN", "starting_structure": "a measured one from the Crystallography Open Database"}, "ground_state": {"method": "r²SCAN", "program": "dft", "energy_above_hull_meV_per_atom": 0, "magnetic_order": "none"}, "notes_on_the_results": {"notes": ["In μΩ cm, the resistivity is 1207 times the transport coupling, λ_tr, over the square of the plasma energy in eV, times 0.96 for how fully 300 K excites the phonons, and times 1.07 for the rest: the current favours the states that scatter least, and the bands change within kT of the Fermi level. The rise with temperature and the value at 77 K are by Ziman's formula, which at 77 K lay 10 to 80% above the full Boltzmann equation in our tests.", "The mean free path is so short that a real crystal's resistivity would begin to saturate, below the value given. The wire is a square one along an edge of the cubic cell, whose walls scatter every electron diffusely. Wires in other directions may differ: in our two tests on cubic metals, they gave up to 7% more in NiAl, and about twice as much in ReO₃.", "The mean free path isn't scaled to the converged plasma energy, and its convergence with the mesh for the Fermi surface wasn't checked. With an eighth of the points on the mesh for the Fermi surface, the resistivity comes out 5% higher, and the wire's differs by 8%. That is usually mostly the coarser mesh's own error, and no error bar. The full mesh's density of states is within 3% of the converged one. The phonons' own mesh wasn't refined."]}, "run_times": {"this_property": ["r²SCAN single point (23 atoms, 3×3×3 k-mesh): 10 s on 4 vCPUs (AMD EPYC).", "r²SCAN single point (23 atoms, 7×7×7 k-mesh): 22 s on 16 vCPUs (AMD EPYC).", "r²SCAN relaxation (23 atoms, 5×5×5 k-mesh, 2 steps): 10 s on 16 vCPUs (AMD EPYC).", "r²SCAN DFPT electron–phonon coupling with its ground state, Boltzmann resistivity and Eliashberg equations (23 atoms, 4×4×4 k-mesh, 2×2×2 q-mesh, 12×12×12 fine k- and q-mesh): 10 h on 60 vCPUs (Intel Xeon).", "Together these used 628 vCPU-hours."]}}